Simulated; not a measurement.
{"formula": "CaZn2", "space_group": "Imma", "property": "phonon spectrum", "method": {"name": "harmonic phonons by finite displacements in r²SCAN", "program": "Our DFT code for the forces and phonopy 4.13 for the interpolation, with our own scripts for the force constants and sums", "known_error": "In our tests on crystals that r²SCAN makes metals without moments, the entropy at 298 K was typically 2% from the measured one and at worst 13% too low (13 crystals), the highest optical frequency at Γ, without any longitudinal shift, typically 4% and at worst 14% (14), and the zone's boundary wasn't tested."}, "notes": ["The force constants are from frozen waves at 10 distinct wavevectors, on a superlattice that is at least 14 Å across.", "The electrons are smeared by 0.15 eV, which weakens any anomaly that comes from the Fermi surface.", "The sums over the modes are given whether or not the crystal survives to each temperature, and leave out anharmonicity, thermal expansion and the electrons' part.", "The k-points can move a metal's low modes far: in our tests a denser mesh raised one by half in one metal, and made a large imaginary one real in another.", "An instability that the Fermi surface causes between the calculated wavevectors could be missed, as could a weak one to a uniform strain.", "The Debye temperature is that of a Debye spectrum with the same mean frequency, and can lie far from the usual one, which rests on the sound waves.", "The dispersion's lines are in the reciprocal axes of the conventional cell, and run from Γ up to the wave that doubles the primitive cell. A point with * is interpolated, which is least sure for the lowest branches, and can make a real mode imaginary.", "Wavevectors q are in the reciprocal axes of the conventional cell."], "caution": "The crystal's structure or ground state is in some doubt; see the notes after the results.", "structure": {"cell": {"a": 4.536, "b": 7.329, "c": 7.44}, "sites": [["Ca", "4e", 0, 0.25, 0.0516], ["Zn", "8h", 0, 0.0636, 0.6636]], "relaxed_in": "r²SCAN", "starting_structure": "a calculated one from the Materials Project"}, "values": {"has_imaginary_modes": false, "highest_frequency_cm-1": 206, "optical_frequencies_at_gamma_cm-1": [89, 100, 108, 111, 116, 118, 143, 157, 164, 167, 167, 168, 189, 191, 199], "frequencies_at_zone_boundary_cm-1": {"q = (0, 1/2, 1/2)": [57, 64, 74, 83, 86, 110, 112, 118, 124, 140, 140, 160, 164, 167, 179, 181, 187, 194], "q = (0, 0, 1)": [61, 78, 82, 91, 105, 109, 117, 125, 126, 127, 137, 154, 160, 162, 167, 179, 181, 205], "q = (1/2, 0, 1/2)": [65, 89, 90, 91, 96, 108, 118, 120, 121, 128, 130, 154, 159, 166, 178, 189, 194, 203], "q = (1/2, 1/2, 0)": [83, 83, 92, 92, 102, 102, 115, 115, 128, 128, 143, 143, 162, 162, 177, 177, 199, 199]}, "dispersion_cm-1": {"(ζ, 0, 0)": {"ζ = 0": [0, 0, 0, 89, 100, 108, 111, 116, 118, 143, 157, 164, 167, 167, 168, 189, 191, 199], "ζ = 1/4*": [37, 49, 82, 91, 103, 103, 108, 122, 126, 129, 143, 149, 163, 173, 180, 184, 193, 205], "ζ = 1/2*": [66, 88, 91, 93, 95, 103, 115, 120, 121, 140, 142, 142, 155, 162, 163, 194, 197, 202], "ζ = 3/4*": [67, 87, 87, 100, 100, 105, 105, 114, 118, 135, 138, 155, 157, 164, 176, 188, 192, 192], "ζ = 1": [61, 78, 82, 91, 105, 109, 117, 125, 126, 127, 137, 154, 160, 162, 167, 179, 181, 205]}, "(0, ζ, 0)": {"ζ = 0": [0, 0, 0, 89, 100, 108, 111, 116, 118, 143, 157, 164, 167, 167, 168, 189, 191, 199], "ζ = 1/4*": [24, 25, 49, 91, 98, 102, 113, 120, 120, 140, 157, 163, 166, 168, 170, 189, 192, 193], "ζ = 1/2*": [47, 48, 84, 95, 95, 95, 113, 123, 126, 134, 156, 158, 164, 167, 176, 178, 185, 198], "ζ = 3/4*": [61, 66, 89, 91, 96, 105, 117, 125, 126, 128, 148, 155, 161, 165, 167, 179, 182, 203], "ζ = 1": [61, 78, 82, 91, 105, 109, 117, 125, 126, 127, 137, 154, 160, 162, 167, 179, 181, 205]}, "(0, 0, ζ)": {"ζ = 0": [0, 0, 0, 89, 100, 108, 111, 116, 118, 143, 157, 164, 167, 167, 168, 189, 191, 199], "ζ = 1/4*": [23, 30, 44, 88, 96, 103, 108, 112, 127, 135, 149, 164, 167, 169, 175, 186, 191, 197], "ζ = 1/2*": [48, 57, 81, 88, 89, 92, 105, 114, 125, 136, 142, 159, 165, 166, 175, 190, 192, 193], "ζ = 3/4*": [64, 76, 81, 83, 95, 105, 116, 121, 122, 135, 138, 155, 157, 166, 166, 184, 189, 201], "ζ = 1": [61, 78, 82, 91, 105, 109, 117, 125, 126, 127, 137, 154, 160, 162, 167, 179, 181, 205]}}, "density_of_states": {"bin_width_cm-1": 20, "percent_of_modes": [0, 1, 3, 7, 16, 17, 15, 10, 15, 15, 2]}, "mean_frequency_cm-1": 132, "mean_frequency_by_element_cm-1": {"Ca": 157, "Zn": 119}, "debye_temperature_of_the_mean_frequency_K": 252, "widest_gap_cm-1": 0, "zero_point_energy_meV_per_atom": 24.5, "vibrational_free_energy_meV_per_atom": {"50 K": 24, "100 K": 19, "200 K": -4, "298 K": -38, "600 K": -188, "1000 K": -446}, "vibrational_entropy_J_per_K_mol_atoms": {"50 K": 4.3, "100 K": 14.2, "200 K": 28.8, "298 K": 38.2, "600 K": 55.3, "1000 K": 68.0}, "isochoric_heat_capacity_J_per_K_mol_atoms": {"50 K": 9.4, "100 K": 18.5, "200 K": 23.0, "298 K": 24.0, "600 K": 24.7, "1000 K": 24.9}, "isochoric_specific_heat_at_298_K_J_per_g_K": 0.422, "mean_on_site_force_constant_N_per_m": {"Ca": 62, "Zn": 60}, "rms_displacement_along_one_axis_at_298_K_Å": {"Ca": 0.108, "Zn": 0.111}, "rms_displacement_along_one_axis_at_0_K_Å": {"Ca": 0.055, "Zn": 0.05}, "rms_displacement_by_axis_at_298_K_Å": {"Ca": {"a": 0.108, "b": 0.106, "c": 0.109}, "Zn": {"a": 0.103, "b": 0.122, "c": 0.108}}}, "measured": ["Measured: standard entropy 101.7 J/(mol K) (298 K)."], "ground_state": {"method": "r²SCAN", "program": "our DFT code", "energy_above_hull_meV_per_atom": 0, "magnetic_order": "none"}, "notes_on_the_results": {"notes": ["The zone's boundary is listed only where a wave doubles the cell. The softest mode there has 88% of its kinetic energy on Zn and 12% on Ca. Zn moves furthest.", "The spectrum has no gap wider than 6 cm⁻¹.", "The remaining notes are on the crystal's structure and ground state.", "Only estimates put some other structures of this formula higher, so one may still be lower. They rest on stored DFT results in ABINIT's r²SCAN, shifted by a fit to the scale of our DFT code's r²SCAN. Only the shift depends on structures that a learned potential relaxed."]}, "run_times": {"this_property": ["Our DFT code, r²SCAN single point (6 atoms, 768 k-points): 16 s on 4 vCPUs (AMD EPYC).", "Our DFT code, r²SCAN single point, 50 runs: from 16 s (6 atoms, 768 k-points) to 4.3 min (36 atoms, 128 k-points) on 16 vCPUs, summing to 60 min.", "phonopy, phonon spectrum and thermal properties from given force constants (6 atoms): 1 s on 4 vCPUs (AMD EPYC).", "phonopy, phonon density of states from given force constants (6 atoms): 2 s on 4 vCPUs (AMD EPYC).", "phonopy, phonon dispersion from given force constants (6 atoms): 2 s on 4 vCPUs (AMD EPYC).", "Together these used 16 vCPU-hours."]}}